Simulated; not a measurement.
{"formula": "BaMn2P2", "space_group": "I4/mmm", "property": "electric field gradients and quadrupole couplings", "method": {"name": "r²SCAN", "program": "dft", "known_error": "In our tests on 74 crystals, none a known magnet or with a U, 83 quadrupole couplings lay typically 10% from the measured ones, but small ones can be far off, and in four salts with nearly degenerate d orbitals Fe's Mössbauer splittings were mostly 1.6 to 3 times too large."}, "notes": ["The gradients are for atoms at rest. Vzz is the tensor's principal value of largest size. A coupling is the size of eQVzz/h, for the isotope's tabulated quadrupole moment Q (Stone, IAEA, INDC(NDS)-0833, 2021).", "The gradients are those of the magnetic state, whose order, uneven filling of the orbitals or slight distortion can give a site a gradient or an asymmetry that the structure's symmetry forbids. Where it makes a site's atoms differ, the largest is given. An NQR line leaves out the hyperfine field of that order, which would split it.", "The remaining notes are on the crystal's structure and ground state.", "r²SCAN can choose the wrong magnetic order, or give one to a crystal that really has none."], "caution": "The crystal's structure or ground state is in some doubt; see the notes after the results.", "values": {"sites": {"Ba": {"Vzz_1e21_V_per_m2": -4.84, "asymmetry": 0.0, "isotope": "137Ba", "quadrupole_coupling_size_MHz": 27.6, "highest_NQR_line_MHz": 13.8}, "Mn": {"Vzz_1e21_V_per_m2": 2.88, "asymmetry": 0.0, "Vzz_axis": "along c", "isotope": "55Mn", "quadrupole_coupling_size_MHz": 23.0, "highest_NQR_line_MHz": 6.9}, "P": {"Vzz_1e21_V_per_m2": -0.71, "asymmetry": 0.0}}}, "structure": {"cell": {"a": 4.036, "c": 13.072}, "sites": [["Ba", "2a", 0, 0, 0], ["Mn", "4d", 0, 0.5, 0.25], ["P", "4e", 0, 0, 0.3545]], "relaxed_in": "r²SCAN", "starting_structure": "a calculated one from the Materials Project"}, "ground_state": {"method": "r²SCAN", "program": "dft", "energy_above_hull_meV_per_atom": 0, "magnetic_order": "antiferromagnetic"}, "notes_on_the_results": {"notes": ["By Löwdin's projections, Mn's d orbitals hold 5.57 electrons, and dxy + dx²−y² − (dxz + dyz)/2 − dz² is +0.06, with z along the axis of Vzz. These counts move charge from anions to cations, so they compare only between sites with like neighbours, and to about 0.03 electron. A positive imbalance makes Vzz more positive, but uneven p orbitals, which aren't counted, often outweigh it.", "The remaining notes are on the crystal's structure and ground state.", "Without a U, the gap in r²SCAN of a compound with moments on an open d shell can be several times too narrow."]}, "run_times": {"this_property": ["r²SCAN single point with electric field gradients (5 atoms, 400 k-points, spin-polarised): 12 s on 4 vCPUs (AMD EPYC).", "r²SCAN single point (5 atoms, 400 k-points, spin-polarised): 16 s on 4 vCPUs (AMD EPYC).", "Together these used 1.9 vCPU-minutes."]}}